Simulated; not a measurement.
{"formula": "Sc2SnN", "space_group": "R-3m", "property": "Bader charges", "method": {"name": "r²SCAN, with Bader's analysis of the density", "program": "our DFT code", "known_error": "In our tests on over 100 crystals, our DFT code's and VASP's mean charges of an element differed by 0.01 e in the median, and by about 0.3 e at most, in perchlorates, where our DFT code's match a calculation with all the electrons."}, "notes": ["A Bader charge is not an oxidation state: in a salt it's usually smaller, and in an alloy it also counts how the atoms share the space.", "Our own script averages the atoms' charges, and gives any maximum of the density on a bond between two like atoms of a non-metal or metalloid to those atoms.", "Electrons between the atoms, as in an electride, count as an atom's unless the density has a maximum there.", "The values leave out spin–orbit coupling."], "values": {"mean_charges_e": {"Sc": 1.59, "Sn": -1.13, "N": -2.05}, "mean_basin_volumes_Å3": {"Sc": 10.8, "Sn": 31.0, "N": 15.2}}, "structure": {"cell": {"a": 3.299, "c": 21.624}, "sites": [["Sc", "6c", 0, 0, 0.2211], ["Sn", "3a", 0, 0, 0], ["N", "3b", 0, 0, 0.5]], "relaxed_in": "r²SCAN", "starting_structure": "a calculated one from the Alexandria database"}, "ground_state": {"method": "r²SCAN", "program": "our DFT code", "energy_above_hull_meV_per_atom": 48, "magnetic_order": "none"}, "notes_on_the_results": {"notes": ["The remaining notes are on the crystal's structure and ground state.", "Another structure of this formula, one from OQMD in space group P6_3/mmc, lies 18 meV per atom below the crystal."]}, "run_times": {"this_property": ["Our DFT code, r²SCAN single point with Bader charges (4 atoms, 3,200 k-points): 14 s on 4 vCPUs (AMD EPYC)."]}}